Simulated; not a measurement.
{"formula": "ScAl", "space_group": "Pm-3m", "property": "relaxed structure and ground state", "method": {"name": "BLYP", "program": "dft", "in_general": "The crystal is relaxed with density functional theory in a plane-wave PAW code, using BLYP, a GGA functional, with spin. DFT starts from a learned potential's guess (PET-MAD or PET-OMat) where that lies near the starting structure, and from the starting structure too where the guess goes far. A few collinear magnetic orders are tried wherever a moment survives, and the relaxation keeps the starting symmetry unless such an order lowers it. All this is at 0 K, for perfectly ordered crystals, without zero-point energy, spin–orbit coupling, a Hubbard U or long-range dispersion forces."}, "values": {"volume_Å3_per_atom": 19.9, "density_g_per_cm3": 3.0, "formation_energy_eV_per_atom": -0.46, "band_gap_eV": 0.0, "magnetic_order": "none"}, "structure": {"cell": {"a": 3.414}, "sites": [["Sc", "1a", 0, 0, 0], ["Al", "1b", 0.5, 0.5, 0.5]], "relaxed_in": "BLYP", "starting_structure": "a calculated one from the Materials Project", "before_relaxation": {"space_group": "Pm-3m", "cell": {"a": 3.37}, "sites": [["Sc", "1a", 0, 0, 0], ["Al", "1b", 0.5, 0.5, 0.5]]}}, "notes_on_the_results": {"notes": ["Relaxed ScAl: space group Pm-3m, 2 atoms in the primitive cell, 19.90 Å³ per atom, 3.00 g/cm³", "Neighbours: Sc has 8 Al at 2.96 Å and 6 Sc at 3.41 Å. Al has 8 Sc at 2.96 Å [cube]. The shortest Al–Al distance is 3.41 Å.", "Formation energy: −0.460 eV per atom, from hcp Sc (space group P6_3/mmc) and fcc Al (space group Fm-3m).", "Magnetism: no moments. No lower state came from starting with parallel spins.", "Band gap (BLYP): none, so it is a metal. The density of states at the Fermi level, averaged over about 0.1 eV, is 0.42 per eV per atom."]}, "run_times": {"this_calculation": ["BLYP single point, 4 runs (2 atoms): from 3 s (256 k-points, spin-polarised) to 3 s (1,372 k-points, spin-polarised, light settings) on 4 vCPUs (AMD EPYC), summing to 12 s.", "BLYP relaxation, 2 runs (2 atoms, 4 steps): 5 s (2,916 k-points) and 5 s (5,324 k-points) on 4 vCPUs (AMD EPYC).", "BLYP single point with band energies (2 atoms, 1,024 k-points, bands at 190 k-points): 3 s on 4 vCPUs (AMD EPYC).", "Together these used 1.7 vCPU-minutes."]}}